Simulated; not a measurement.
{"formula": "HfV2O6", "space_group": "Cm", "property": "electronic permittivity and Born charges", "method": {"name": "HSE06 perturbation theory, with the ions held, on the structure from r²SCAN+U (U = 1 eV on V), in its magnetic order and averaged over that order's domains", "program": "dft", "known_error": "In our tests of HSE06 on 15 magnetic insulators, beside four in which it gave no value or didn't finish, the electronic permittivity was typically 6% from the measured one, and no crystal's mean error was much over 10%, except in two compounds of Eu, whose values were 20 and 51% too high."}, "notes": ["The indices and the reflectance, at normal incidence, hold well below the gap and above the vibrations, and the polarisability is by Clausius and Mossotti's relation. A single permittivity is a mean over directions, and the single index and the reflectance follow from the mean electronic permittivity. The principal indices are listed lowest first, and the birefringence is their spread.", "Tensors have x along a and y in the plane of a and b, and a Born tensor is that of the atom at its site's listed position, with a row for each direction of the field. An element's sites are numbered in the structure's order.", "The structure's stability wasn't tested in HSE06.", "The values leave out spin–orbit coupling.", "The remaining notes are on the crystal's structure and ground state.", "r²SCAN+U can choose the wrong magnetic order, or give one to a crystal that really has none.", "A U can give moments to a compound with one d electron that really has none, as it does the metal SrVO₃, and VO₂, whose ions really pair."], "caution": "Some of these results are doubtful; see the notes after them.", "values": {"electronic_permittivity": 5.09, "refractive_index": 2.26, "principal_refractive_indices": [2.191, 2.234, 2.342], "birefringence": 0.151, "reflectance_below_the_gap": 0.149, "electronic_polarisability_Å3_per_formula_unit": 13.9, "electronic_permittivity_tensor": [[5.47, 0, 0.09], [0, 4.99, 0], [0.09, 0, 4.81]], "born_charges_e": [{"site": "Hf", "mean": 5.85, "tensor": [[5.65, 0, -1.42], [0, 5.78, 0], [0.38, 0, 6.12]]}, {"site": "V1", "mean": 4.81, "tensor": [[5.6, 0, 0.62], [0, 4.85, 0], [0.04, 0, 3.97]]}, {"site": "V2", "mean": 4.9, "tensor": [[5.97, 0, 0.38], [0, 4.55, 0], [-0.39, 0, 4.19]]}, {"site": "O1", "mean": -2.64, "tensor": [[-4.28, 0, 0.94], [0, -0.92, 0], [0.6, 0, -2.72]]}, {"site": "O2", "mean": -2.48, "tensor": [[-1.8, 0, 0.11], [0, -3.91, 0], [0.32, 0, -1.73]]}, {"site": "O3", "mean": -2.56, "tensor": [[-2.33, 0, -1.19], [0, -2.46, 0], [-1.42, 0, -2.89]]}, {"site": "O4", "mean": -2.56, "tensor": [[-2.12, 0, -1.03], [0, -2.87, 0], [-1.18, 0, -2.68]]}, {"site": "O5", "mean": -2.6, "tensor": [[-2.02, 0, 0.53], [0, -4.13, 0], [0.71, 0, -1.64]]}, {"site": "O6", "mean": -2.72, "tensor": [[-4.67, 0, 1.06], [0, -0.89, 0], [0.93, 0, -2.61]]}]}, "structure": {"cell": {"a": 9.669, "b": 3.629, "c": 6.523, "beta": 118.2}, "sites": [["Hf", "2a", 0, 0, 0], ["V", "2a", 0.163, 0, 0.608], ["V", "2a", 0.7994, 0, 0.3558], ["O", "2a", 0.0107, 0, 0.6846], ["O", "2a", 0.2335, 0, 0.3482], ["O", "2a", 0.3464, 0, 0.8814], ["O", "2a", 0.6282, 0, 0.0634], ["O", "2a", 0.7077, 0, 0.5732], ["O", "2a", 0.9496, 0, 0.2752]], "relaxed_in": "r²SCAN+U (U = 1 eV on V)", "starting_structure": "a calculated one from the Alexandria database"}, "ground_state": {"method": "r²SCAN+U", "program": "dft", "energy_above_hull_meV_per_atom": 70, "magnetic_order": "antiferromagnetic"}, "notes_on_the_results": {"notes": ["Where the gap without exact exchange is narrow or closed, as it is here, HSE06's electronic permittivity can be far off.", "The remaining notes are on the crystal's structure and ground state.", "Another structure of this formula, one from Alexandria in space group C2/m, lies 13 meV per atom below the crystal."]}, "run_times": {"this_property": ["HSE06 single point (18 atoms, 45 k-points, spin-polarised): 9.3 min on 16 vCPUs (AMD EPYC).", "HSE06 DFPT permittivity and Born charges with their ground state (18 atoms, 45 k-points, further k-points of its own for the field's response, spin-polarised): 8.2 min on 32 vCPUs (AMD EPYC).", "Together these used 6.9 vCPU-hours."]}}